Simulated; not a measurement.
{"formula": "LaY3(BO3)4", "space_group": "R32", "property": "infrared spectrum", "method": {"name": "r²SCAN, from the harmonic vibrations at Γ and the Born charges", "program": "dft", "known_error": "In our tests of r²SCAN on 200 measured infrared and Raman lines of 41 crystals, half of the frequencies were within 1.6% and nine in ten within 7%, soft ones worst, but no intensity was compared with a measurement."}, "notes": ["By symmetry, the optical modes are 7A1, seen in Raman spectra alone; 12A2, seen in infrared spectra alone; and 19E, seen in both Raman and infrared spectra.", "Only a few kinds of bond are examined in naming a mode's motion, so it may also stretch others.", "The lines are at their harmonic, transverse frequencies, and a negative one is imaginary. Stability away from Γ wasn't calculated. Intensities are areas, averaged over directions and for a mole of the formula as it's written. A relative one has the largest as 100, and is null where symmetry forbids the line. Brackets give the direction of the field that is absorbed. Only the main shares of the kinetic energy are given.", "The remaining notes are on the crystal's structure and ground state.", "The gap in r²SCAN is typically 20 to 30% too narrow, by our tests."], "caution": "Some of these results are doubtful; see the notes after them.", "structure": {"cell": {"a": 10.147, "c": 8.536}, "sites": [["La", "3a", 0, 0, 0], ["Y", "9d", 0.5375, 0, 0], ["B", "3b", 0, 0, 0.5], ["B", "9e", 0.4609, 0, 0.5], ["O", "9e", 0.5962, 0, 0.5], ["O", "9e", 0.8646, 0, 0.5], ["O", "18f", 0.0061, 0.2018, 0.1731]], "relaxed_in": "r²SCAN", "starting_structure": "a calculated one from the Alexandria database"}, "values": {"infrared_active_lines": 31, "strongest_line_cm-1": null, "as_calculated_for_the_unstable_structure": {"strongest_line_cm-1": 1237, "its_intensity_km_per_mol": 10661, "total_intensity_km_per_mol": 18983, "highest_polar_longitudinal_frequency_cm-1": 1392, "lines": [{"frequency_cm-1": -41, "symmetry": "A2 (∥ c)", "relative_intensity": 0, "raman_active": false, "kinetic_energy": "O 42%, Y 33%, La 24%"}, {"frequency_cm-1": 25, "symmetry": "E (⊥ c)", "relative_intensity": 0, "raman_active": true, "kinetic_energy": "O 36%, La 34%, Y 30%"}, {"frequency_cm-1": 106, "symmetry": "E (⊥ c)", "relative_intensity": 0, "raman_active": true, "kinetic_energy": "Y 42%, O 40%"}, {"frequency_cm-1": 113, "symmetry": "A2 (∥ c)", "relative_intensity": 2, "raman_active": false, "kinetic_energy": "O 59%, Y 33%"}, {"frequency_cm-1": 126, "symmetry": "A1", "relative_intensity": null, "raman_active": true, "kinetic_energy": "Y 64%, O 28%"}, {"frequency_cm-1": 126, "symmetry": "A2 (∥ c)", "relative_intensity": 0, "raman_active": false, "kinetic_energy": "O 66%, La 26%"}, {"frequency_cm-1": 136, "symmetry": "E (⊥ c)", "relative_intensity": 0, "raman_active": true, "kinetic_energy": "O 63%, Y 22%"}, {"frequency_cm-1": 161, "symmetry": "A2 (∥ c)", "relative_intensity": 0, "raman_active": false, "kinetic_energy": "O 89%"}, {"frequency_cm-1": 176, "symmetry": "E (⊥ c)", "relative_intensity": 2, "raman_active": true, "kinetic_energy": "O 54%, Y 22%, La 20%"}, {"frequency_cm-1": 179, "symmetry": "A2 (∥ c)", "relative_intensity": 0, "raman_active": false, "kinetic_energy": "O 38%, Y 37%, La 21%"}, {"frequency_cm-1": 191, "symmetry": "E (⊥ c)", "relative_intensity": 10, "raman_active": true, "kinetic_energy": "O 74%, Y 19%"}, {"frequency_cm-1": 206, "symmetry": "E (⊥ c)", "relative_intensity": 0, "raman_active": true, "kinetic_energy": "Y 59%, O 32%"}, {"frequency_cm-1": 247, "symmetry": "A2 (∥ c)", "relative_intensity": 6, "raman_active": false, "kinetic_energy": "O 79%"}, {"frequency_cm-1": 250, "symmetry": "A1", "relative_intensity": null, "raman_active": true, "kinetic_energy": "O 70%, Y 26%"}, {"frequency_cm-1": 254, "symmetry": "E (⊥ c)", "relative_intensity": 2, "raman_active": true, "kinetic_energy": "O 87%"}, {"frequency_cm-1": 297, "symmetry": "E (⊥ c)", "relative_intensity": 3, "raman_active": true, "kinetic_energy": "O 76%", "motion": "stretches Y–O"}, {"frequency_cm-1": 313, "symmetry": "A2 (∥ c)", "relative_intensity": 3, "raman_active": false, "kinetic_energy": "O 65%, Y 21%", "motion": "stretches Y–O"}, {"frequency_cm-1": 332, "symmetry": "A2 (∥ c)", "relative_intensity": 6, "raman_active": false, "kinetic_energy": "O 72%, Y 18%", "motion": "stretches Y–O"}, {"frequency_cm-1": 341, "symmetry": "E (⊥ c)", "relative_intensity": 4, "raman_active": true, "kinetic_energy": "O 74%, Y 18%", "motion": "stretches Y–O"}, {"frequency_cm-1": 347, "symmetry": "E (⊥ c)", "relative_intensity": 12, "raman_active": true, "kinetic_energy": "O 82%", "motion": "turns BO₃ groups"}, {"frequency_cm-1": 387, "symmetry": "E (⊥ c)", "relative_intensity": 1, "raman_active": true, "kinetic_energy": "O 84%", "motion": "turns BO₃ groups"}, {"frequency_cm-1": 410, "symmetry": "A1", "relative_intensity": null, "raman_active": true, "kinetic_energy": "O 86%", "motion": "turns BO₃ groups"}, {"frequency_cm-1": 575, "symmetry": "E (⊥ c)", "relative_intensity": 0, "raman_active": true, "kinetic_energy": "O 90%", "motion": "bends BO₃ groups"}, {"frequency_cm-1": 614, "symmetry": "A1", "relative_intensity": null, "raman_active": true, "kinetic_energy": "O 91%", "motion": "bends BO₃ groups"}, {"frequency_cm-1": 616, "symmetry": "A2 (∥ c)", "relative_intensity": 0, "raman_active": false, "kinetic_energy": "O 90%", "motion": "bends BO₃ groups"}, {"frequency_cm-1": 621, "symmetry": "E (⊥ c)", "relative_intensity": 0, "raman_active": true, "kinetic_energy": "O 89%", "motion": "bends BO₃ groups"}, {"frequency_cm-1": 644, "symmetry": "E (⊥ c)", "relative_intensity": 2, "raman_active": true, "kinetic_energy": "O 88%", "motion": "bends BO₃ groups"}, {"frequency_cm-1": 721, "symmetry": "A2 (∥ c)", "relative_intensity": 8, "raman_active": false, "kinetic_energy": "B 80%, O 20%", "motion": "bends BO₃ groups"}, {"frequency_cm-1": 740, "symmetry": "E (⊥ c)", "relative_intensity": 0, "raman_active": true, "kinetic_energy": "B 74%, O 26%", "motion": "bends BO₃ groups"}, {"frequency_cm-1": 742, "symmetry": "A2 (∥ c)", "relative_intensity": 0, "raman_active": false, "kinetic_energy": "B 76%, O 24%", "motion": "bends BO₃ groups"}, {"frequency_cm-1": 952, "symmetry": "A1", "relative_intensity": null, "raman_active": true, "kinetic_energy": "O 99%", "motion": "stretches B–O symmetrically"}, {"frequency_cm-1": 953, "symmetry": "E (⊥ c)", "relative_intensity": 0, "raman_active": true, "kinetic_energy": "O 99%", "motion": "stretches B–O symmetrically"}, {"frequency_cm-1": 975, "symmetry": "A1", "relative_intensity": null, "raman_active": true, "kinetic_energy": "O 99%", "motion": "stretches B–O symmetrically"}, {"frequency_cm-1": 1237, "symmetry": "E (⊥ c)", "relative_intensity": 100, "raman_active": true, "kinetic_energy": "B 75%, O 25%", "motion": "stretches B–O antisymmetrically"}, {"frequency_cm-1": 1248, "symmetry": "A2 (∥ c)", "relative_intensity": 0, "raman_active": false, "kinetic_energy": "B 75%, O 25%", "motion": "stretches B–O antisymmetrically"}, {"frequency_cm-1": 1255, "symmetry": "E (⊥ c)", "relative_intensity": 0, "raman_active": true, "kinetic_energy": "B 76%, O 24%", "motion": "stretches B–O antisymmetrically"}, {"frequency_cm-1": 1265, "symmetry": "A1", "relative_intensity": null, "raman_active": true, "kinetic_energy": "B 74%, O 26%", "motion": "stretches B–O antisymmetrically"}, {"frequency_cm-1": 1276, "symmetry": "E (⊥ c)", "relative_intensity": 13, "raman_active": true, "kinetic_energy": "B 72%, O 28%", "motion": "stretches B–O antisymmetrically"}]}}, "ground_state": {"method": "r²SCAN", "program": "dft", "energy_above_hull_meV_per_atom": 45, "magnetic_order": "none"}, "notes_on_the_results": {"notes": ["No line or strength counts as a value, since the structure is unstable.", "The Born charges, as means over directions and each element's atoms, are 4.07 for La, 3.83 for Y, 2.25 for B and −2.05 for O. A line's dipole needn't follow from the mean Born charges, since their principal values run from 0.62 to 3.19 for B and from −2.95 to −1.09 for O.", "An imaginary frequency means that in r²SCAN the crystal would distort along that vibration. Moving the atoms along the vibration at 41i cm⁻¹ would lower the space group to R3."]}, "run_times": {"this_property": ["r²SCAN DFPT Γ-point phonons, permittivity and Born charges with their ground state (20 atoms, 54 k-points, further k-points of its own for the field's response): 49 s on 16 vCPUs (Intel Xeon)."]}}